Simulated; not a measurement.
{"formula": "MgBe2P2", "space_group": "P-3m1", "property": "phonon spectrum", "method": {"name": "harmonic phonons by finite displacements in r²SCAN", "program": "The DFT code for the forces and phonopy 4.13 for the interpolation, with our own scripts for the force constants and sums", "known_error": "In our tests of r²SCAN on insulators without moments, the highest optical frequency at Γ, without any longitudinal shift, was typically 1.3% from the measured one (91 crystals) and the entropy at 298 K 1.2% (62), with nine in ten within about 6 and 4%, but one soft polar mode was 30% too low."}, "notes": ["The force constants are from frozen waves at 13 distinct wavevectors, on a superlattice that is at least 14 Å across.", "The LO–TO splitting is from Born charges and ε∞ found by perturbation theory with r²SCAN.", "The optical frequencies at Γ are without the shift of the longitudinal modes.", "The sums over the modes are given whether or not the crystal survives to each temperature, and leave out anharmonicity and thermal expansion.", "An instability between the calculated wavevectors could be missed, as could a weak one to a uniform strain.", "The Debye temperature is that of a Debye spectrum with the same mean frequency, and can lie far from the usual one, which rests on the sound waves.", "The dispersion's lines are in the reciprocal axes of the conventional cell, and run from Γ up to the wave that doubles the primitive cell. A point with * is interpolated, which is least sure for the lowest branches, and can make a real mode imaginary. At ζ = 0 the longitudinal modes have their shift for that direction."], "values": {"has_imaginary_modes": false, "highest_frequency_cm-1": 591, "optical_frequencies_at_gamma_cm-1": [172, 172, 202, 202, 280, 344, 424, 499, 499, 509, 509, 529], "highest_longitudinal_frequency_at_gamma_cm-1": 571, "frequencies_at_zone_boundary_cm-1": {"A": [96, 96, 111, 111, 202, 228, 228, 250, 365, 448, 500, 500, 509, 509, 572], "L": [132, 149, 195, 215, 229, 250, 265, 356, 356, 418, 428, 461, 477, 523, 591], "M": [142, 162, 193, 208, 220, 259, 281, 345, 359, 419, 433, 458, 482, 532, 551]}, "dispersion_cm-1": {"(ζ, 0, 0)": {"ζ = 0": [0, 0, 0, 172, 172, 202, 240, 280, 344, 424, 499, 509, 509, 529, 571], "ζ = 1/8*": [57, 70, 119, 179, 201, 207, 240, 279, 343, 420, 487, 490, 501, 533, 569], "ζ = 1/4": [115, 117, 178, 207, 223, 234, 245, 300, 340, 412, 448, 471, 487, 537, 564], "ζ = 3/8*": [134, 168, 171, 205, 229, 256, 275, 335, 348, 411, 435, 458, 483, 535, 557], "ζ = 1/2": [142, 162, 193, 208, 220, 259, 281, 345, 359, 419, 433, 458, 482, 532, 551]}, "(ζ, ζ, 0)": {"ζ = 0": [0, 0, 0, 172, 172, 202, 240, 280, 344, 424, 499, 509, 509, 529, 571], "ζ = 1/6*": [128, 154, 194, 206, 233, 236, 251, 304, 338, 411, 438, 479, 491, 527, 548], "ζ = 1/4": [171, 184, 204, 220, 251, 262, 292, 327, 335, 409, 426, 466, 494, 504, 514], "ζ = 1/3*": [185, 193, 193, 249, 249, 277, 320, 331, 331, 412, 412, 460, 490, 490, 496], "ζ = 1/2": [142, 162, 193, 208, 220, 259, 281, 345, 359, 419, 433, 458, 482, 532, 551]}, "(0, 0, ζ)": {"ζ = 0": [0, 0, 0, 172, 172, 202, 202, 344, 371, 424, 499, 499, 509, 509, 570], "ζ = 1/8*": [29, 29, 59, 163, 163, 209, 209, 336, 368, 430, 499, 499, 509, 509, 571], "ζ = 1/4": [56, 56, 117, 145, 145, 219, 219, 311, 366, 439, 500, 500, 509, 509, 571], "ζ = 3/8*": [80, 80, 126, 126, 169, 226, 226, 277, 365, 446, 500, 500, 509, 509, 572], "ζ = 1/2": [96, 96, 111, 111, 202, 228, 228, 250, 365, 448, 500, 500, 509, 509, 572]}}, "density_of_states": {"bin_width_cm-1": 40, "percent_of_modes": [0, 0, 2, 8, 13, 11, 11, 4, 10, 0, 11, 7, 11, 7, 3]}, "mean_frequency_cm-1": 331, "mean_frequency_by_element_cm-1": {"Mg": 208, "Be": 437, "P": 287}, "debye_temperature_of_the_mean_frequency_K": 636, "widest_gap_cm-1": 35, "branch_groups": [{"branches": 9, "range_cm-1": [0, 371], "kinetic_energy_percent": {"P": 55, "Mg": 33, "Be": 12}}, {"branches": 6, "range_cm-1": [406, 591], "kinetic_energy_percent": {"Be": 82, "P": 17}}], "zero_point_energy_meV_per_atom": 61.6, "vibrational_free_energy_meV_per_atom": {"50 K": 62, "100 K": 61, "200 K": 53, "298 K": 38, "600 K": -46, "1000 K": -214}, "vibrational_entropy_J_per_K_mol_atoms": {"50 K": 0.5, "100 K": 3.3, "200 K": 11.3, "298 K": 18.5, "600 K": 33.9, "1000 K": 46.2}, "isochoric_heat_capacity_J_per_K_mol_atoms": {"50 K": 1.7, "100 K": 7.3, "200 K": 15.9, "298 K": 19.9, "600 K": 23.5, "1000 K": 24.4}, "isochoric_specific_heat_at_298_K_J_per_g_K": 0.954, "mean_on_site_force_constant_N_per_m": {"Mg": 68, "Be": 108, "P": 173}, "rms_displacement_along_one_axis_at_298_K_Å": {"Mg": 0.098, "Be": 0.092, "P": 0.074}, "rms_displacement_along_one_axis_at_0_K_Å": {"Mg": 0.06, "Be": 0.07, "P": 0.047}, "rms_displacement_by_axis_at_298_K_Å": {"Mg": {"c": 0.095, "perpendicular to c": 0.099}, "Be": {"c": 0.097, "perpendicular to c": 0.089}, "P": {"c": 0.075, "perpendicular to c": 0.073}}}, "structure": {"cell": {"a": 3.645, "c": 6.203}, "sites": [["Mg", "1a", 0, 0, 0], ["Be", "2d", "1/3", "2/3", 0.3738], ["P", "2d", "1/3", "2/3", 0.7329]], "relaxed_in": "r²SCAN", "starting_structure": "a calculated one from the Materials Project"}, "ground_state": {"method": "r²SCAN", "program": "dft", "energy_above_hull_meV_per_atom": 0, "magnetic_order": "none"}, "notes_on_the_results": {"notes": ["The zone's boundary is listed only where a wave doubles the cell. The softest mode there has 47% of its kinetic energy on Mg and 43% on P, and moves the atoms mostly perpendicular to c. Mg moves furthest.", "The remaining notes are on the crystal's structure and ground state.", "At its size, the gap in r²SCAN is typically 20 to 40% too narrow, by our tests, and can be under half the real one."]}, "run_times": {"this_property": ["r²SCAN single point, 7 runs (5 atoms, 576 k-points): 5 to 16 s each on 4 vCPUs (AMD EPYC), summing to 96 s.", "r²SCAN single point, 62 runs: from 6 s (10 atoms, 288 k-points) to 17 s (20 atoms, 144 k-points) on 16 vCPUs, summing to 12 min.", "r²SCAN DFPT permittivity and Born charges with their ground state (5 atoms, 196 k-points, 405-point k-mesh for the density and further k-points of its own for the field's response): 23 s on 4 vCPUs (AMD EPYC).", "phonopy, phonon spectrum and thermal properties from given force constants (5 atoms): 2 s on 4 vCPUs (AMD EPYC).", "phonopy, phonon density of states from given force constants (5 atoms): 2 s on 4 vCPUs (AMD EPYC).", "phonopy, phonon dispersion from given force constants (5 atoms): 2 s on 4 vCPUs (AMD EPYC).", "Together these used 3.4 vCPU-hours."]}}